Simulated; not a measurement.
{"formula": "RbCoFeCl6", "space_group": "C2", "property": "relaxed structure and formation energy", "method": {"name": "r²SCAN+U+rVV10 (U = 2.3 eV on Co and 2.5 eV on Fe)", "program": "dft", "known_error": "On oxides and halides with a U in our tests, it missed measured formation enthalpies by 0.03 eV per atom and volumes by 2% on average. Its competing phases and elements may have used any of our builds. Put on one zero, their energies agreed within 0.13 meV per atom in nine of ten, but about one magnetic run in fifty ended in another state."}, "notes": ["A learned potential took the relaxation's first steps, and DFT finished it. No distortion of lower symmetry was looked for, except any that an order of spins or orbitals brings, so the crystal may be unstable against one.", "The hull is built from a list of measured and predicted phases of these elements, in the same method. Most of those were relaxed by a learned potential and then loosely by DFT, which in a few left the potential's cell as it was.", "The energies of the metals with a U, and of O₂, F₂ and Cl₂, each have a shift that is fitted to measured formation enthalpies.", "A label such as Cl1 counts that element's sites, in the structure's order.", "The crystal's structure is within 0.1 Å of space group P312.", "The formation energy is relative to bcc Rb, Co's fitted energy, Fe's fitted energy and Cl₂'s fitted energy.", "Our list of phases has no other structure of this formula, so none was compared.", "In our tests on five chlorides and bromides, the gap in r²SCAN with a U was up to 1.5 eV too narrow.", "r²SCAN+U+rVV10 can choose the wrong magnetic order, or give one to a crystal that really has none.", "With a U, an order of the d orbitals can distort a crystal far more than it really does."], "caution": "Some of these results are doubtful; see the notes after them.", "values": {"formation_energy_eV_per_atom": -1.327, "energy_above_hull_meV_per_atom": 30, "band_gap_eV": 2.11, "gap_is_direct": false, "least_direct_gap_eV": 2.18, "density_g_per_cm3": 2.78, "volume_Å3_per_atom": 27.44, "magnetic_order": "ferromagnetic", "kind_of_order_is_decided_in_this_method": false, "net_moment_μB_per_formula_unit": 8.0, "dimensions_of_bonding": 3, "is_polar": false, "nearest_neighbours_Å": {"Fe–Cl": 2.39, "Co–Cl": 2.44, "Rb–Cl": 3.23}, "neighbours": {"Rb": "6 Cl at 3.23 Å [RbCl₆ octahedron, angles 77 to 104°]", "Co": "6 Cl (4 at 2.44 and 2 at 2.45 Å) [CoCl₆ octahedron, angles 82 to 97°]", "Fe": "6 Cl (2 at 2.39 and 4 at 2.40 Å) [FeCl₆ octahedron, angles 84 to 97°]", "Cl1": "1 Fe at 2.39 Å, 1 Co at 2.44 Å (Fe–Cl–Co 97°) and 1 Rb at 3.23 Å", "Cl2": "1 Fe at 2.40 Å, 1 Co at 2.45 Å (Fe–Cl–Co 97°) and 1 Rb at 3.23 Å", "Cl3": "1 Fe at 2.40 Å, 1 Co at 2.44 Å (Fe–Cl–Co 97°) and 1 Rb at 3.23 Å"}, "shortest_distances_of_other_pairs_Å": {"Co–Fe": 3.61}, "lowest_mixture_of_other_formulas": [{"formula": "RbFeCl4", "space_group": "P2_1/c", "share_of_atoms": 0.667, "formation_energy_eV_per_atom": -1.505, "structure_is_by_analogy": true}, {"formula": "CoCl2", "space_group": "R-3m", "share_of_atoms": 0.333, "formation_energy_eV_per_atom": -1.06, "structure_is_from": "the Materials Project"}], "energy_above_that_mixture_meV_per_atom": 30}, "structure": {"cell": {"a": 6.247, "b": 10.867, "c": 7.276, "beta": 90.04}, "sites": [["Rb", "2a", 0, 0, 0], ["Co", "2b", 0, 0.6668, 0.5], ["Fe", "2b", 0, 0.3342, 0.5], ["Cl", "4c", 0.1263, 0.4975, 0.6922], ["Cl", "4c", 0.1789, 0.1859, 0.69], ["Cl", "4c", 0.1867, 0.8181, 0.6883]], "relaxed_in": "r²SCAN+U+rVV10 (U = 2.3 eV on Co and 2.5 eV on Fe)", "before_relaxation": {"source": "a calculated one from the Alexandria database", "space_group": "P312", "cell": {"a": 6.361, "c": 7.356}, "sites": [["Rb", "1a", 0, 0, 0], ["Co", "1d", "1/3", "2/3", 0.5], ["Fe", "1f", "2/3", "1/3", 0.5], ["Cl", "6l", 0.3801, 0.0007, 0.6878]]}}, "notes_on_the_results": {"notes": ["Another state ties with parallel spins, which are shown by convention.", "The crystal's relaxation began in space group P312 with 9 atoms in the primitive cell, and didn't keep that symmetry.", "Through its 6 Cl, Co shares edges with 3 Fe. Through its 6 Cl, Fe shares edges with 3 Co. That count leaves out Rb.", "The RbFeCl₄ in the mixture lies 3 meV per atom below a measured form, which is in space group Pnma (COD 4030154).", "The magnetic order is undecided, since the lowest states are too close to rank with confidence.", "Occupations of the d shells' natural orbitals, out of 1 for each spin, with U = 2.3 eV on Co and 2.5 eV on Fe: Co, majority 1.00 × 5 and minority 0.99 × 2, 0.13 × 2, 0.04; Fe, majority 1.00 × 5 and minority 0.33 × 2, 0.08 × 2, 0.07.", "The electrons with a U may settle in several states, and this is the lowest that a search found in this cell. The orbitals with a U have less symmetry than the starting structure, and the atoms were free to follow.", "The band gap runs from the top of the valence bands at the zone-boundary point k = (0, 0, 0.5) in the majority spin to the bottom of the conduction bands at the zone-boundary point k = (0, 1, 0) in the other. The least direct gap within one spin lies at Γ. Here k is in the reciprocal axes of the conventional cell."]}, "run_times": {"relaxation_and_ground_state": ["The learned potential PET-OMat, first guess at the structure, which DFT may not use (9 atoms): 9 s on 4 vCPUs (AMD EPYC).", "r²SCAN+U+rVV10 single point (9 atoms, 4×4×4 k-mesh, spin-polarised): 79 s on 4 vCPUs (Intel Xeon).", "r²SCAN+U+rVV10 search for the lowest filling of the orbitals, 3 runs (9 atoms, 12 k-points, spin-polarised, light settings): 37 s to 3.1 min each on 4 vCPUs (Intel Xeon), summing to 5.8 min.", "r²SCAN+U+rVV10 single point, 17 runs (9 atoms): from 14 s (45 k-points, light settings) to 56 s (45 k-points, spin-polarised) on 4 vCPUs (Intel Xeon), summing to 11 min.", "r²SCAN+U+rVV10 single point, 12 runs (spin-polarised): from 12 s (18 atoms, 24 k-points, light settings) to 49 s (36 atoms, 16 k-points, light settings) on 16 vCPUs (Intel Xeon), summing to 4.5 min.", "r²SCAN+U+rVV10 relaxation, 6 runs (spin-polarised): from 23 s (9 atoms, 45 k-points, 4 steps) to 30 s (18 atoms, 80 k-points, 2 steps) on 16 vCPUs (Intel Xeon), summing to 2.6 min.", "r²SCAN+U+rVV10 single point with band energies, 2 runs (9 atoms, 160 k-points, spin-polarised): 32 s (bands at 89 k-points) and 34 s (bands at 15 k-points) on 16 vCPUs (Intel Xeon).", "Together these used 3.4 vCPU-hours."]}}